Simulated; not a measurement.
{"formula": "Ba2ZnSe2F2", "space_group": "P-4m2", "property": "elastic stiffness", "method": {"name": "r²SCAN, from the stresses under strains of about 1% with the atoms relaxed, at 0 K", "program": "dft", "known_error": "In our tests of r²SCAN on semiconductors and insulators without moments, the bulk modulus was typically 6% from the measured one (167 crystals), and the shear modulus 4%, mostly too high (57)."}, "notes": ["The constants are the independent ones, in Voigt's notation, with x along a and y in the plane of a and b.", "The first three moduli are a polycrystal's, as Hill's means of Reuss's and Voigt's bounds, and they give the sound speeds and the Debye temperature. The hydrostatic bulk modulus is a single crystal's, in the limit of zero pressure. The minimum conductivity is Cahill's estimate of what vibrations alone would carry in the same solid fully disordered, at high temperature, and isn't the crystal's.", "An elastically stable crystal can still have unstable vibrations.", "The remaining notes are on the crystal's structure and ground state.", "The gap in r²SCAN is typically 20 to 30% too narrow, by our tests."], "structure": {"cell": {"a": 4.223, "c": 9.198}, "sites": [["Ba", "2g", 0, 0.5, 0.3296], ["Zn", "1a", 0, 0, 0], ["Se", "2g", 0, 0.5, 0.8485], ["F", "1c", 0.5, 0.5, 0.5], ["F", "1d", 0, 0, 0.5]], "relaxed_in": "r²SCAN", "starting_structure": "a calculated one from the Open Quantum Materials Database"}, "values": {"bulk_modulus_GPa": 52.7, "shear_modulus_GPa": 28.2, "young_modulus_GPa": 71.9, "poisson_ratio": 0.27, "elastically_stable": true, "elastic_constants_GPa": {"C11": 101, "C12": 25.6, "C13": 40.5, "C33": 63.6, "C44": 36.0, "C66": 24.8}, "density_g_per_cm3": 5.43, "hydrostatic_bulk_modulus_GPa": 52.1, "bulk_modulus_bounds_GPa": [52.1, 53.3], "shear_modulus_bounds_GPa": [26.4, 30.0], "universal_anisotropy_index": 0.7, "bulk_over_shear_modulus": 1.87, "young_moduli_along_x_y_z_GPa": [75.6, 75.6, 37.8], "linear_compressibilities_along_x_y_z_per_TPa": [4.82, 4.82, 9.59], "longitudinal_sound_speed_km_per_s": 4.08, "transverse_sound_speed_km_per_s": 2.28, "mean_sound_speed_km_per_s": 2.54, "debye_temperature_K": 264, "minimum_lattice_thermal_conductivity_W_per_m_K": 0.59}, "ground_state": {"method": "r²SCAN", "program": "dft", "energy_above_hull_meV_per_atom": 20, "magnetic_order": "none"}, "run_times": {"this_property": ["r²SCAN relaxation in a fixed cell for the elastic constants, 4 runs (7 atoms, 100 k-points): from 21 s (3 steps) to 31 s (4 steps) on 4 vCPUs (AMD EPYC), summing to 1.7 min."]}}